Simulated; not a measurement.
{"series": "Permittivity and gap: perovskite ATiO₃ with 1 Ga for Ti and 1 Ta for Ti in 8 formula units, in the lowest arrangement found, stress-free", "what_changes": "A", "about": "These values are gathered from the members' own records, and the series may have further members that aren't given here. A pair of members is compared in the methods that have both. The methods disagree on it if two put it in opposite orders, each by more than any stated margin, and it's otherwise too close to tell if one is within that margin. Signs are counted likewise. A percentage is null where the mean size is within the margin. Agreement between methods doesn't show that they're right.", "quantities": [{"quantity": "1000 over the mean static permittivity", "methods_and_checks": [{"for": ["Ba"], "about": "DFT in VASP at 0 K, in small ordered cells, from structures that the learned potential PET-MAD proposed. Each functional has its own relaxations. A ferroelectric cell's permittivity is that of one frozen domain. So a dopant or strain that makes it more polar can lower it here, and yet raise it at room temperature, by bringing the Curie point nearer. No such permittivity has a check against measurements. Of the checks against measurements that bear on such cells, r²SCAN+rVV10 passed 2 and missed 3, as the members' records say. It missed the check of changes with doping and alloying. A doped cell is one arrangement in one shape of cell, either of which can decide the sign of a change."}, {"for": ["Ca"], "about": "DFT in VASP at 0 K, in small ordered cells, from structures that the learned potential PET-MAD proposed. Each functional has its own relaxations. A ferroelectric cell's permittivity is that of one frozen domain. So a dopant or strain that makes it more polar can lower it here, and yet raise it at room temperature, by bringing the Curie point nearer. No such permittivity has a check against measurements. Of the checks against measurements that bear on such cells, r²SCAN+rVV10 passed 2 and missed 3, as the members' records say. It missed the check of changes with doping and alloying. A doped cell is one arrangement in one shape of cell, either of which can decide the sign of a change. Undoped CaTiO₃'s permittivity in r²SCAN+rVV10 is about 290 to 590 along its axes, against a measured 170 at room temperature (quoted by Železný and others)."}, {"for": ["Sr"], "about": "DFT in VASP at 0 K, in small ordered cells, from structures that the learned potential PET-MAD proposed. Each functional has its own relaxations. A ferroelectric cell's permittivity is that of one frozen domain. So a dopant or strain that makes it more polar can lower it here, and yet raise it at room temperature, by bringing the Curie point nearer. No such permittivity has a check against measurements. Of the checks against measurements that bear on such cells, r²SCAN+rVV10 passed 2 and missed 3, as the members' records say. It missed the check of changes with doping and alloying. A doped cell is one arrangement in one shape of cell, either of which can decide the sign of a change. Undoped SrTiO₃ is slightly ferroelectric here in r²SCAN+rVV10 and PBEsol, but not in the LDA, so a change that undoes this can raise its permittivity. The real crystal isn't polar even when cold, because of its ions' quantum motion, which is left out here."}], "members": [{"member": "Ba", "note": "As the cell repeats, its added Ta and Ga atoms form endless rows of sites under 4 Å apart. By formal charges, its ions' shifts give a polarisation in µC/cm² of 15.6 in r²SCAN+rVV10, 15.3 in PBEsol and 11.6 in the LDA. Its own record lists a doubt.", "r²SCAN+rVV10": 18.0, "PBEsol": 16.2, "LDA": 11.9}, {"member": "Ca", "note": "As the cell repeats, its added Ta and Ga atoms form endless rows of sites under 4 Å apart. By formal charges, its ions' shifts give a polarisation in µC/cm² of 3.4 in r²SCAN+rVV10, 3.9 in PBEsol and 1.4 in the LDA. Its own record lists a doubt.", "LDA": 5.9}, {"member": "Sr", "note": "By formal charges, its ions' shifts give a polarisation in µC/cm² of 5.9 in r²SCAN+rVV10, 9 in PBEsol and 0 in the LDA. Its own record lists a doubt.", "PBEsol": 6.4, "LDA": 1.8}]}, {"quantity": "the permittivity between fields of ±1 MV/cm along the most polarisable axis", "methods_and_checks": ["DFT in VASP at 0 K, in small ordered cells, from structures that the learned potential PET-MAD proposed. Each functional has its own relaxations. Of the checks against measurements that bear on such cells, r²SCAN+rVV10 passed none and missed 1, as the members' records say. A doped cell is one arrangement in one shape of cell, either of which can decide the sign of a change."], "members": [{"member": "Ba", "note": "As the cell repeats, its added Ta and Ga atoms form endless rows of sites under 4 Å apart. The field switches it in every functional. Its own record lists a doubt.", "r²SCAN+rVV10": 107.0, "PBEsol": 111.0}, {"member": "Ca", "note": "As the cell repeats, its added Ta and Ga atoms form endless rows of sites under 4 Å apart. The field switches it in PBEsol. Its own record lists a doubt.", "LDA": 121.0}, {"member": "Sr", "note": "The field switches it in r²SCAN+rVV10 and PBEsol. Its own record lists a doubt.", "r²SCAN+rVV10": 166.0, "PBEsol": 182.0, "LDA": 150.0}]}, {"quantity": "the gap, in eV", "methods_and_checks": ["DFT in VASP at 0 K, in small ordered cells, from structures that the learned potential PET-MAD proposed. Each functional has its own relaxations, but for the hybrids and any G₀W₀, which are on the r²SCAN+rVV10 structures. Of the checks against measurements that bear on such cells, HSE06 passed 1 and missed none, as the members' records say. A doped cell is one arrangement in one shape of cell, either of which can decide the sign of a change."], "members": [{"member": "Ba", "note": "As the cell repeats, its added Ta and Ga atoms form endless rows of sites under 4 Å apart. Its own record lists a doubt.", "r²SCAN+rVV10": 2.44, "PBEsol": 2.06, "LDA": 1.96, "HSE06": 3.55, "dielectric-dependent hybrid": 3.61}, {"member": "Ca", "note": "As the cell repeats, its added Ta and Ga atoms form endless rows of sites under 4 Å apart. Its own record lists a doubt.", "r²SCAN+rVV10": 2.8, "PBEsol": 2.44, "LDA": 2.42, "HSE06": 3.98, "dielectric-dependent hybrid": 4.01}, {"member": "Sr", "note": "Its own record lists a doubt.", "r²SCAN+rVV10": 2.38, "PBEsol": 2.07, "LDA": 1.97, "HSE06": 3.49, "dielectric-dependent hybrid": 3.54}], "agreement": {"margin": 0.02, "all methods": {"on_each_member's_sign": {"agree": 3, "disagree": 0}, "on_each_pair's_order": {"agree": 2, "disagree": 0, "too_close_to_tell": 1}}, "PBEsol against r²SCAN+rVV10": {"on_each_member's_sign": {"agree": 3, "disagree": 0}, "on_each_pair's_order": {"agree": 2, "disagree": 0, "too_close_to_tell": 1}, "mean_difference": -0.35, "mean_absolute_difference_as_percent_of_the_mean_size": 13.8, "mean_absolute_difference_in_changes_between_members_as_percent_of_their_mean_size": 16.7}, "LDA against r²SCAN+rVV10": {"on_each_member's_sign": {"agree": 3, "disagree": 0}, "on_each_pair's_order": {"agree": 2, "disagree": 0, "too_close_to_tell": 1}, "mean_difference": -0.423, "mean_absolute_difference_as_percent_of_the_mean_size": 16.7, "mean_absolute_difference_in_changes_between_members_as_percent_of_their_mean_size": 23.8}, "HSE06 against r²SCAN+rVV10": {"on_each_member's_sign": {"agree": 3, "disagree": 0}, "on_each_pair's_order": {"agree": 3, "disagree": 0}, "mean_difference": 1.13, "mean_absolute_difference_as_percent_of_the_mean_size": 44.6, "mean_absolute_difference_in_changes_between_members_as_percent_of_their_mean_size": 16.7}, "dielectric-dependent hybrid against r²SCAN+rVV10": {"on_each_member's_sign": {"agree": 3, "disagree": 0}, "on_each_pair's_order": {"agree": 3, "disagree": 0}, "mean_difference": 1.18, "mean_absolute_difference_as_percent_of_the_mean_size": 46.5, "mean_absolute_difference_in_changes_between_members_as_percent_of_their_mean_size": 11.9}}}]}